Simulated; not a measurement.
{"formula": "Y2O2(O2)", "space_group": "C2/m", "property": "point defect", "of": {"defect": "interstitial H"}, "method": {"name": "r²SCAN supercell at one k-point, searched from several starting structures in PBEsol, corrected for its size, and set against HSE06's band edges", "program": "VASP 6.6.1, with our DFT code for the band edges and the permittivity, and pydefect 0.10.1 for the correction", "known_error": "This sort of defect wasn't checked systematically, but donors' levels deeper than 0.1 eV were 0.4 eV from measured ones on average, and anion vacancies' 0.6 eV; formation energies were 0.5 eV off for Schottky and Frenkel pairs, nearly all in halides, and a like calculation of neutral oxygen vacancies was 0.8 eV off."}, "notes": ["Charges from +1 to −1 were calculated, in a supercell of 66 atoms whose images lie 9.6 Å apart. There, at one mean-value k-point, away from Γ, VASP relaxed twelve defect structures with PBEsol, and then, with r²SCAN, the best at each charge that the defect held. A relaxation stops, often at its first step in the second functional, once it is predicted to gain under 4 meV more in the first or 8 meV in the second, and that gain is counted. One that runs out of steps may have up to 50 meV left. The size correction (after Kumagai and Oba) uses a static permittivity of 10.9 to 12.3 by axis.", "Only its likeliest places were calculated, so a lower one may have been missed. Only the nearest neighbours are listed, so longer bonds may be left out. HSE06 often makes so wide a gap too narrow, by a few tenths of an eV or, in the widest, by over 2 eV, so levels may lie further from one edge or both than is given, and one just inside the true gap may be missed. The edges' error also passes into the formation energies of charged states, and of those with a shallow or localised carrier.", "The remaining notes are on the crystal's structure and ground state.", "The gap in r²SCAN is typically 20 to 30% too narrow, by our tests."], "structure": {"cell": {"a": 6.697, "b": 3.751, "c": 6.188, "beta": 96.79}, "sites": [["Y", "4i", 0.1875, 0, 0.2294], ["O", "4i", 0.1477, 0, 0.8546], ["O", "4i", 0.4104, 0, 0.559]], "relaxed_in": "r²SCAN", "starting_structure": "a calculated one from the Open Quantum Materials Database"}, "values": {"host_band_gap_eV": 5.74, "stable_charges": [1, -1], "further_charges_may_be_stable": true, "transition_levels": [{"charges": "+1/-1", "above_valence_band_eV": 2.21, "below_conduction_band_eV": 3.53}], "formation_energy_with_fermi_level_at_valence_band_top_eV": {"+1": -0.18, "0": 2.11, "-1": 4.24}, "formation_energy_with_fermi_level_in_mid_gap_eV": 1.37, "growth_for_these_energies": {"chemical_potentials_from_elements_at_0_K_eV": {"H": -1.77}, "in_equilibrium_with": ["solid Y₂O₃ from the Materials Project", "solid YO(OH) from the Materials Project"]}}, "ground_state": {"method": "r²SCAN", "program": "our DFT code", "energy_above_hull_meV_per_atom": 1, "magnetic_order": "none"}, "notes_on_the_results": {"notes": ["Aligned by the mean electrostatic potential, HSE06's valence-band top lies 0.85 eV below r²SCAN's, and its conduction-band bottom 0.55 eV above r²SCAN's, whose gap is 4.35 eV with the supercell's settings. Unless it is said below, a deep level stays put while those edges move, so its depth changes by that edge's shift.", "The level (+1/−1) takes more than one electron at once, but there the charge 0 lies 0.08 eV higher, so near that a negative U isn't shown.", "At a charge of +1, it has 1 O at 0.97 Å. At a charge of −1, it has 1 O at 1.02 Å.", "By these energies the crystal can't form from O₂ at 1000 K and 1 bar (−1.10 eV for O), so the growth that needs the least of that gas is taken, whether or not it is the best. From H₂ gas at 1000 K and 1 bar, whatever else that would form, H⁺ costs −1.24 eV with the Fermi level at the valence-band top.", "At a charge of +1 the defect can capture an electron from the conduction-band bottom, which frees 3.45 eV. Its luminescence isn't settled, since with the atoms held the charge of 0 didn't stay on the defect, so these numbers are only for information. The atoms then move, by 3.0 amu^½ Å in mass-weighted distance, and give 2.97 eV to phonons, so the emission peaks at 0.47 eV. Of that relaxation, 0.24 eV is the correction for the cell's size, mostly for the ions' polarisation beyond it. The motion and its forces are only those within the cell. By the forces that set off that motion, the phonons' mean energy is 36 meV, and so the Huang–Rhys factor is 82. That makes the band 0.77 eV wide at half its height in the cold, and 0.99 eV at 300 K. The two states' parabolas cross 0.02 eV up, which is the classical barrier to capture without light. Any error in HSE06's gap passes into these energies. This capture is at the level (+1/0), 2.29 eV above the valence-band top and 3.45 eV below the conduction-band bottom. That isn't among the levels above, since the state at a charge of 0 misses being stable by 0.08 eV where it comes nearest. In that state, with one unpaired electron and 80% of the atoms' spin on two O, it has 1 O at 1.03 Å.", "In r²SCAN the lowest state at a charge of −1 came from the proton's own structure, and lies 1.96 eV below the best from the other starting structures. From +1 to that state the H stays bonded to O, and one O–O bond lengthens from 1.49 to 2.38 Å.", "H is bonded at −1 as it is at +1, so it isn't a hydride there, and the two electrons are on the host.", "Steam and hydrogen's other gaseous compounds are counted only as solids at 0 K, so in a crystal that hydrogen reduces easily the true formation energy is higher. With the Fermi level less than 0.18 eV above the valence-band top, or less than 1.50 eV below the conduction-band bottom, its energy is below zero, so it would form until it had pushed the Fermi level back."]}, "run_times": {"this_property": ["Our DFT code, r²SCAN single point (6 atoms, 120 k-points): 5 s on 4 vCPUs (AMD EPYC).", "Our DFT code, HSE06 single point with band energies (6 atoms, 75 k-points, bands at 10 k-points): 27 s on 16 vCPUs (AMD EPYC).", "Our DFT code, r²SCAN single point with band energies (6 atoms, 240 k-points, bands at 4 k-points): 6 s on 4 vCPUs (AMD EPYC).", "Our DFT code, r²SCAN DFPT Γ-point phonons, permittivity and Born charges with their ground state (6 atoms, 120 k-points, further k-points of its own for the field's response): 9 s on 16 vCPUs (AMD EPYC).", "pydefect, finite-size charge corrections, 14 runs: 2 to 3 s each on 4 vCPUs, summing to 34 s.", "Its runs, timed or not, include those on the perfect crystal, and any on an element, but not those behind its hull of competing phases."]}}